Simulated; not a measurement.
{"formula": "PtSe2", "space_group": "R-3m", "property": "lattice thermal conductivity", "of": {"temperature_K": 300}, "method": {"name": "the phonons' Boltzmann equation with three-phonon, four-phonon and isotope scattering, and wave-like tunnelling between branches, on forces from r²SCAN+rVV10", "program": "The DFT code, phono3py 4.13 and FourPhonon 1.3, with our own scripts for the force constants", "known_error": "In our test of r²SCAN+rVV10 near 300 K on 14 crystals of layers or chains, and none of molecules, it was typically a factor of 1.4 from the measured value, and mostly too high."}, "notes": ["The conductivity is a mean over directions, for the perfect lattice as it is at 0 K, whether or not that survives to this temperature.", "The force constants were fitted to the forces in 96 randomly displaced supercells, with Born charges found by perturbation theory with r²SCAN.", "Across weak bonds the value is the least sure: in three layered crystals, other random supercells moved it by 11 to 24%, and the ratio of the best direction to the worst by up to 37%.", "The strongest bonds set the cubic forces' share, which says little of a loosely held atom.", "The carriers' medians are weighted by the heat that each mode carries, and that of the free path needn't be the product of the other two. These medians follow whichever modes still carry the heat, so more scattering can raise them.", "The carriers' speed along a direction is only its part that way, and the figures that name no direction are of the mean.", "Branches are counted from the lowest at each wavevector.", "The phonons' mesh has 5,415 wavevectors, and a listed mode's share of the heat is that of all its equivalent wavevectors together. The modes nearest Γ also stand for the longer waves that the mesh misses, so their shares, and those of the lowest frequencies, depend on the mesh.", "The grains' walls are taken to scatter every phonon. The values by axis within one grain have the bulk crystal's tunnelling.", "Wavevectors q are in the reciprocal axes of the conventional cell.", "The values leave out spin–orbit coupling."], "caution": "The crystal's structure or ground state is in some doubt; see the notes after the results.", "values": {"conductivity_W_per_m_K": 59, "conductivity_by_axis_W_per_m_K": {"a": 87, "b": 87, "c": 2.4}, "isotopically_pure_conductivity_W_per_m_K": 63, "conductivity_in_100_nm_grains_W_per_m_K": 20, "conductivity_by_axis_within_one_100_nm_grain_W_per_m_K": {"a": 30, "b": 30, "c": 0.89}, "frequency_below_which_heat_is_carried_in_100_nm_grains_cm-1": {"50%": 77, "90%": 136}, "percent_of_heat_by_the_lowest_three_branches_in_100_nm_grains": 96, "lattice_thermal_diffusivity_mm2_per_s": 34, "isochoric_heat_capacity_MJ_per_m3_K": 1.73, "heat_carriers": {"median_free_path_nm": 200, "median_speed_km_per_s": 2.5, "median_lifetime_ps": 55, "percent_of_heat_capacity_that_carries_half_the_heat": 4.6}, "heat_carriers_along_the_best_direction": {"median_speed_km_per_s": 2.1, "median_lifetime_ps": 54, "percent_of_heat_capacity_that_carries_half_the_heat": 2.8}, "heat_carriers_along_the_worst_direction": {"median_speed_km_per_s": 1.0, "median_lifetime_ps": 87, "percent_of_heat_capacity_that_carries_half_the_heat": 0.2}, "frequency_below_which_heat_is_carried_cm-1": {"50%": 62, "90%": 114}, "percent_of_heat_by_frequency_cm-1": {"0 to 20": 5, "20 to 40": 22, "40 to 60": 20, "60 to 80": 22, "80 to 100": 14, "100 to 120": 7, "120 to 140": 4, "over 140": 4}, "percent_of_heat_by_branch": {"1": 17, "2": 42, "3": 40, "4": 0, "5": 1, "6": 0, "7 to 9": 0}, "modes_that_carry_the_most_heat": [{"branch": 3, "at": "q = (1/19, 0, 0)", "equivalent_wavevectors": 6, "frequency_cm-1": 23, "speed_km_per_s": 4.1, "lifetime_ps": 770, "percent_of_heat": 4.0}, {"branch": 3, "at": "q = (0, 1/19, 1/5)", "equivalent_wavevectors": 6, "frequency_cm-1": 23, "speed_km_per_s": 4.0, "lifetime_ps": 550, "percent_of_heat": 2.2}, {"branch": 3, "at": "q = (1/19, 0, 1/5)", "equivalent_wavevectors": 6, "frequency_cm-1": 23, "speed_km_per_s": 4.0, "lifetime_ps": 480, "percent_of_heat": 1.9}, {"branch": 2, "at": "q = (1/19, 0, 0)", "equivalent_wavevectors": 6, "frequency_cm-1": 13, "speed_km_per_s": 2.4, "lifetime_ps": 710, "percent_of_heat": 1.3}, {"branch": 3, "at": "q = (1/19, 1/19, 1/5)", "equivalent_wavevectors": 12, "frequency_cm-1": 39, "speed_km_per_s": 4.0, "lifetime_ps": 180, "percent_of_heat": 1.1}, {"branch": 2, "at": "q = (1/19, 1/19, 1/5)", "equivalent_wavevectors": 12, "frequency_cm-1": 23, "speed_km_per_s": 2.4, "lifetime_ps": 410, "percent_of_heat": 1.0}, {"branch": 2, "at": "q = (1/19, 0, 1/5)", "equivalent_wavevectors": 6, "frequency_cm-1": 14, "speed_km_per_s": 2.4, "lifetime_ps": 630, "percent_of_heat": 0.9}, {"branch": 3, "at": "q = (1/19, 1/19, 2/5)", "equivalent_wavevectors": 12, "frequency_cm-1": 40, "speed_km_per_s": 3.9, "lifetime_ps": 140, "percent_of_heat": 0.8}], "heat_capacity_weighted_anharmonic_linewidth_percent_of_frequency": 0.24, "cubic_forces_at_classical_thermal_displacements_percent_of_harmonic": 15, "four_phonon_percent_of_heat_carrying_phonons_scattering": 7, "tunnelling_percent_of_conductivity": 0}, "measured": ["Measured on PtSe2 (P-3m1): thermal conductivity 39.3 W/(m K) (in the basal plane, 119 nm thick flake, from Eg mode, optothermal Raman).", "Measured on PtSe2 (P-3m1): thermal conductivity 38.9 W/(m K) (in the basal plane, 42 nm thick flake, from Eg mode, optothermal Raman).", "Measured on PtSe2 (P-3m1): thermal conductivity 4.6 W/(m K) (give or take 0.7, along c, at room temperature, by frequency-domain thermoreflectance, on a bulk crystal).", "Measured on PtSe2 (P-3m1): thermal conductivity 40.42 W/(m K) (in the basal plane, 59 nm thick flake, from Eg mode, optothermal Raman)."], "structure": {"cell": {"a": 3.692, "c": 17.276}, "sites": [["Pt", "3a", 0, 0, 0], ["Se", "6c", 0, 0, 0.2568]], "relaxed_in": "r²SCAN+rVV10", "starting_structure": "a calculated one from the Open Quantum Materials Database"}, "ground_state": {"method": "r²SCAN+rVV10", "program": "dft", "energy_above_hull_meV_per_atom": 10, "magnetic_order": "none"}, "notes_on_the_results": {"notes": ["The conductivity would be 13% higher without four-phonon scattering, and 26% lower in the relaxation-time approximation.", "Our own correction for the longest sound waves, which phono3py's mesh samples poorly, gives 5% of the conductivity.", "By the fitted force constants, the lowest optical mode at Γ is 177 cm⁻¹, moving the atoms mostly perpendicular to c, with 100% of its kinetic energy on Se; and the lowest mode of the waves that double the cell, at q = (0, 0, 3/2), is 17 cm⁻¹, moving the atoms mostly perpendicular to c, with 56% of its kinetic energy on Pt and 44% on Se. Under 40 cm⁻¹ the fit can be off by tens of cm⁻¹, and can hide a weak instability.", "A separate calculation of its harmonic spectrum, by frozen waves, found no imaginary mode at its own wavevectors.", "The remaining notes are on the crystal's structure and ground state.", "The crystal lies 10 meV per atom above another structure of this formula, a measured one (COD 1539198) in space group P-3m1.", "In r²SCAN+rVV10, a gap as narrow as this crystal's is often half the real one, or less."]}, "run_times": {"this_property": ["Drawing of randomly displaced supercells: 1 s on 4 vCPUs (AMD EPYC).", "r²SCAN+rVV10 single point, 48 runs: from 10 s (30 atoms, 9 k-points) to 34 s (30 atoms, 3×3×3 k-mesh) on 16 vCPUs (AMD EPYC), summing to 11 min.", "r²SCAN+rVV10 single point, 52 runs: from 16 s (21 atoms, 12 k-points) to 33 s (27 atoms, 10 k-points) on 4 vCPUs (AMD EPYC), summing to 19 min.", "r²SCAN DFPT permittivity and Born charges with their ground state (3 atoms, 338 k-points, 1,728-point k-mesh for the density and further k-points of its own for the field's response): 81 s on 4 vCPUs (AMD EPYC).", "phono3py and FourPhonon, phonon Boltzmann transport with three-phonon scattering and randomly sampled four-phonon processes, after a fit of force constants to given forces (3 atoms, 5,415 three-phonon q-points): 4.0 min on 16 vCPUs (AMD EPYC).", "Together these used 5.4 vCPU-hours."]}}